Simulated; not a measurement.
{"formula": "BaCO3", "space_group": "Pmmn", "property": "vacancy", "of": {"defect": "O vacancy", "site": ["O", "2b", 0.25, 0.75, 0.216], "charge": 0}, "method": {"name": "r²SCAN supercell, relaxed in a fixed cell", "program": "dft", "known_error": "In 25 pure metals the vacancy's energy was 0.3 eV from the measured one on average and up to 1.1 eV off, and O's in twelve oxides 0.8 eV and up to 1.9; no alloy or metallic compound was checked, and of magnetic compounds only two oxides, whose O vacancies were 0.3 and 0.9 eV too high."}, "notes": ["It is in a supercell of 80 atoms that repeats every 10.8 Å.", "In the compound the chemical potential of O is at most its element's, and wherever it is lower, the vacancy costs less by as much.", "Only the neutral defect was calculated, though in a crystal with a gap a charged one may cost less.", "An element's sites are numbered in the order in which the structure lists them.", "The remaining notes are on the crystal's structure and ground state.", "The gap in r²SCAN is typically 20 to 30% too narrow, by our tests."], "values": {"formation_energy_with_its_atom_put_in_its_element_eV": 4.9, "the_same_with_no_atom_moved_eV": 5.07, "element_as": "O₂ molecules", "change_of_net_moment_muB": 0.0}, "structure": {"origin_choice": 2, "cell": {"a": 5.188, "b": 5.539, "c": 4.627}, "sites": [["Ba", "2a", 0.25, 0.25, 0.1226], ["C", "2b", 0.25, 0.75, 0.4952], ["O", "2b", 0.25, 0.75, 0.216], ["O", "4e", 0.25, 0.5486, 0.6342]], "relaxed_in": "r²SCAN", "starting_structure": "a calculated one from the Materials Cloud three-dimensional crystals database, as copied in the data set Massive Atomic Diversity"}, "ground_state": {"method": "r²SCAN", "program": "dft", "energy_above_hull_meV_per_atom": 47, "magnetic_order": "none"}, "notes_on_the_results": {"notes": ["Of the sites that DFT relaxed, the cheapest is O1.", "Relaxing moves the nearest atom, C, by 0.14 Å inwards.", "The crystal's gap in r²SCAN is 5.22 eV, and the vacancy leaves 2.0 electrons in it, about 1.4 eV above the valence band, and 2.0 empty states in it, about 4.8 eV above the valence band.", "A learned potential (PET-OMat) gave DFT its first guesses, and found no other low minimum by pushing the atoms around this vacancy. Also relaxed: O2, 0.03 eV higher (its largest move is C's 0.09 Å and its highest filled level lies about 1.6 eV above the valence band).", "The remaining notes are on the crystal's structure and ground state.", "The crystal lies 47 meV per atom above another structure of this formula, a measured one (COD 9013804) in space group Pnma."]}, "run_times": {"this_property": ["The learned potential PET-OMat, relaxations of a supercell with a vacancy (79 atoms, 2 defect positions): 2.2 min on 16 vCPUs (AMD EPYC).", "r²SCAN relaxation in a fixed cell, 3 runs (9 k-points): from 39 s (79 atoms, 8 steps) to 76 s (80 atoms, 6 steps) on 16 vCPUs (Intel Xeon), summing to 2.6 min.", "r²SCAN single point, 8 runs (79 atoms): from 9 s (9 k-points) to 42 s (9 k-points, spin-polarised) on 16 vCPUs, summing to 3.5 min.", "r²SCAN single point, 2 runs (10 atoms): 8 s (72 k-points) and 10 s (128 k-points) on 4 vCPUs (Intel Xeon).", "Together these used 2.2 vCPU-hours.", "Its runs, timed or not, include those on the perfect crystal, but not any shared ones behind its element's energy."]}}